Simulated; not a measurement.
{"series": "Capture at the levels of Sc_Hf–Si_Hf in monoclinic HfO₂", "what_changes": "the charge", "about": "These values are gathered from the members' own records, and the series may have further members that aren't given here. A pair of members is compared in the methods that have both. The methods disagree on it if two put it in opposite orders, each by more than any stated margin, and it's otherwise too close to tell if one is within that margin. Signs are counted likewise. A percentage is null where the mean size is within the margin. Agreement between methods doesn't show that they're right.", "quantities": [{"quantity": "the level above the valence band, in eV", "methods_and_checks": ["DFT, in supercells of 120 to 224 sites, with the screened hybrid HSE06, r²SCAN with 1/ε∞ of exact exchange (DD-r²SCAN), the middle-range hybrid HISS and plain r²SCAN. Each has its own band edges and its own curves, along the line between the two charges' minima. A small v is a vacancy. HSE06's levels passed their lab check, missing 55 measured ones, mostly in Si, Ge and GaN, by 0.13 eV on average (10% of the gap), while HISS's and r²SCAN's failed it. HSE06's differences within a host missed by 0.14 eV, nearly their own mean size, its only three in oxides were about 0.4 eV too shallow, and no gate oxide or silicon nitride was checked."], "members": [{"member": "(+2/+1)", "note": "Its own record has further notes. The search for starts, in HSE06 or r²SCAN, met a state well under its own lowest Sc_Hf–Si_Hf(+2), at this charge or another, in which the host had rearranged further or another defect had formed. That state wasn't taken as a start. The search for starts, in HSE06 or r²SCAN, met a state well under its own lowest Sc_Hf–Si_Hf(+1), at this charge or another, in which the host had rearranged further or another defect had formed. That state wasn't taken as a start.", "DD-r²SCAN": 0.73, "HISS": 0.77}, {"member": "(+1/0)", "note": "Its own record has further notes. It's outside the gap in r²SCAN. The search for starts, in HSE06 or r²SCAN, met a state well under its own lowest Sc_Hf–Si_Hf(+1), at this charge or another, in which the host had rearranged further or another defect had formed. That state wasn't taken as a start. The search for starts, in HSE06 or r²SCAN, met a state well under its own lowest Sc_Hf–Si_Hf(0), at this charge or another, in which the host had rearranged further or another defect had formed. That state wasn't taken as a start.", "HSE06": 0.49, "DD-r²SCAN": 1.04, "HISS": 1.08, "r²SCAN": -0.08}, {"member": "(-2/-3)", "note": "Its own record has further notes. It's outside the gap in r²SCAN.", "HSE06": 5.31, "DD-r²SCAN": 5.99, "HISS": 6.14, "r²SCAN": 4.62}]}, {"quantity": "the mean of the two charges' relaxation energies, in eV", "methods_and_checks": ["DFT, in supercells of 120 to 224 sites, with the screened hybrid HSE06, r²SCAN with 1/ε∞ of exact exchange (DD-r²SCAN), the middle-range hybrid HISS and plain r²SCAN. Each has its own band edges and its own curves, along the line between the two charges' minima. A small v is a vacancy. These missed their lab check: 20 in HSE06, mostly in GaN, were too large by 0.17 eV on average (53% of their mean), as an offset and not a factor, though changes within a host were good to 28%."], "members": [{"member": "(+2/+1)", "note": "Its own record has further notes. HSE06's and DD-r²SCAN's rest on an extended curve.", "HSE06": 1.02, "DD-r²SCAN": 1.19, "HISS": 1.31}, {"member": "(+1/0)", "note": "Its own record has further notes. HSE06's and r²SCAN's rest on an extended curve.", "HSE06": 1.03, "DD-r²SCAN": 1.13, "HISS": 1.25}, {"member": "(-2/-3)", "note": "Its own record has further notes.", "HSE06": 1.12, "DD-r²SCAN": 1.17, "HISS": 1.25, "r²SCAN": 0.94}]}, {"quantity": "the classical barrier to capturing a hole, in eV, where the level is in the gap and the curves give one under 2.5", "methods_and_checks": ["DFT, in supercells of 120 to 224 sites, with the screened hybrid HSE06, r²SCAN with 1/ε∞ of exact exchange (DD-r²SCAN), the middle-range hybrid HISS and plain r²SCAN. Each has its own band edges and its own curves, along the line between the two charges' minima. A small v is a vacancy. These missed their lab check: half of 16 in HSE06 were 0.12 to 2.3 eV where the measured activation energy is under 0.09, so a high one doesn't show that the real capture is slow."], "members": [{"member": "(+2/+1)", "note": "Its own record has further notes. DD-r²SCAN's rests on an extended curve.", "DD-r²SCAN": 0.04, "HISS": 0.06}, {"member": "(+1/0)", "note": "Its own record has further notes. HSE06's rests on an extended curve.", "HSE06": 0.06, "DD-r²SCAN": 0.0, "HISS": 0.0}, {"member": "(-2/-3)", "note": "Its own record has further notes. HSE06's is over 2.5."}]}]}